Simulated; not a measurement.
{"formula": "Au9InSn2", "space_group": "P-1", "property": "band gap", "method": {"name": "HSE06, without phonons or spin–orbit coupling", "program": "dft", "known_error": "In our tests HSE06 closed several narrow gaps, of up to 0.3 eV, and an optical one of 0.75 eV. A zero can also be false where the real crystal has a lower symmetry."}, "structure": {"cell": {"a": 5.804, "b": 6.849, "c": 7.184, "alpha": 104.27, "beta": 110.77, "gamma": 106.3}, "sites": [["Au", "1a", 0, 0, 0], ["Au", "2i", 0.016, 0.3023, 0.3676], ["Au", "2i", 0.1686, 0.1691, 0.7203], ["Au", "2i", 0.2481, 0.5847, 0.9921], ["Au", "2i", 0.4748, 0.3865, 0.2734], ["In", "1d", 0.5, 0, 0], ["Sn", "2i", 0.3094, 0.7636, 0.4037]], "relaxed_in": "r²SCAN", "starting_structure": "a calculated one from the Alexandria database"}, "values": {"band_gap_eV": 0.0, "band_gap_with_spin_orbit_eV": null}, "ground_state": {"method": "r²SCAN", "program": "dft", "energy_above_hull_meV_per_atom": 48, "band_gap_eV": 0.0, "band_gap_with_spin_orbit_eV": 0.0, "magnetic_order": "none"}, "notes_on_the_results": {"notes": ["HSE06 with spin–orbit coupling wasn't run, since so plain a metal would have no gap with it either."]}, "run_times": {"this_property": ["HSE06 single point with band energies (12 atoms, 80 k-points, bands at 9 k-points): 47 s on 16 vCPUs (AMD EPYC)."]}}